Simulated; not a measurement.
{"material": "amorphous Si₀.₆Nb₀.₄O₂.₂ on 4H-SiC", "family": "amorphous insulators on GaN and silicon carbide", "design": {"channel": "4H-SiC", "host": "Si", "guest": "Nb", "share": 0.4, "nitrogen": 0}, "what": "one periodic stack of amorphous Si₀.₆Nb₀.₄O₂.₂ and 4H-SiC(0001), with two interfaces", "formula": "Nb12C120H24O78Si138", "method": "Quenched from the melt with the learned potential PET-MAD, and partly relaxed in r²SCAN with the channel's inner planes held. The barriers use this stack's line-up, HSE06 edges for the channel, and dielectric-dependent PBE0 edges for the vibrating glass. The channel is two mirrored halves, whose backs are capped with hydrogen and face each other across a gap.", "check_against_measurements": {"summary": "Barriers for holes were compared with 18 photoemission values from three groups, mostly of simple oxides on GaN. A change of insulator within one group's values was 0.63 eV off, against 1.03 eV for predicting no change, but among the metal oxides alone it was hardly better than predicting no change. Barriers for electrons failed the same check (1.6 eV off, no better than no change), and oxynitrides, the interface's own dipole and the other properties are unchecked.", "properties": {"barrier for holes": {"bar": "missed, with an error in a change of 0.63 eV, where 0.5 was allowed and predicting no change gives 1.03", "least_change_taken_as_resolved": "0.65 eV"}}, "failed": {"barrier for electrons": "an error in a change of 1.63 eV, against a bar of 0.50 and 1.60 for predicting no change"}}, "known_limit": "Against 12 measured cases on GaN and SiC, ten of this method's conduction edges were within about 0.8 eV, as often high as low. MgO's was about 3 eV too low, and that of an oxide of Al and Ti 1.5 eV too high. So a change in the barrier for electrons between insulators was no better than predicting none.", "caveats": ["By our own rule, a cell is partly crystallised if its cations' strongest Bragg peak is over half a perfect crystal's. Glassy ones have 0.15 to 0.4 of it, and some lie between.", "The hybrid's gaps of these glasses can miss those of real films by about 2 eV either way. Silica's is 9.9 eV against a measured 8.9 (Afanas'ev and Stesmans, 2000), and MgO's barriers on GaN are 2.3 eV for holes and 0.1 for electrons, against a measured 1.2 and 2.8 (Supardan and colleagues, 2019)."], "against_photoemission": "This very pair wasn't compared. In the check's SiO₂ on 4H-SiC, the insulator's conduction edge over the channel's valence edge is 0.13 eV above one group's measured value, and the barrier for holes is 0.88 eV above one group's measured value. This design may miss by another amount.", "quench_ps": 13.8, "partly_crystallised": false, "strongest_bragg_peak_of_the_cations": 0.257, "barriers_ev": {"electrons": 0.576, "holes": 2.952}, "r2scan_gap_at_one_k_point_ev": 1.883, "largest_force_left_ev_angstrom": 0.068, "structure_from_learned_potential": {"lattice_angstrom": [[9.228, 5.328, 0.0], [-9.228, 5.328, 0.0], [0.0, 0.0, 44.645]], "sites_fractional": [["Si", 0.0012, 0.5038, 0.6134], ["Si", 0.1684, 0.8376, 0.6119], ["Si", 0.9967, 0.0025, 0.6152], ["Si", 0.1689, 0.3378, 0.6146], ["Si", 0.3308, 0.6652, 0.6123], ["Si", 0.3329, 0.1723, 0.6139], ["Si", 0.4976, 0.503, 0.6141], ["Si", 0.6562, 0.8348, 0.6165], ["Si", 0.4983, 0.0015, 0.6132], ["Si", 0.6647, 0.3361, 0.6149], ["Si", 0.8394, 0.6706, 0.6161], ["Si", 0.8311, 0.1704, 0.6138], ["C", 0.1664, 0.6689, 0.5986], ["C", 0.334, 0.0054, 0.5999], ["C", 0.1638, 0.1684, 0.6006], ["C", 0.3324, 0.5005, 0.5984], ["C", 0.4961, 0.8341, 0.599], ["C", 0.5002, 0.3371, 0.6], ["C", 0.6695, 0.6718, 0.6028], ["C", 0.8282, 0.0001, 0.6014], ["C", 0.6649, 0.1699, 0.5999], ["C", 0.8323, 0.5019, 0.6004], ["C", 0.9995, 0.8375, 0.6], ["C", 0.0007, 0.336, 0.6006], ["Si", 0.1666, 0.6667, 0.5569], ["Si", 0.3336, 0.0011, 0.5574], ["Si", 0.166, 0.1669, 0.5579], ["Si", 0.333, 0.4997, 0.557], ["Si", 0.4996, 0.8333, 0.5572], ["Si", 0.5002, 0.3341, 0.5577], ["Si", 0.6677, 0.6681, 0.5587], ["Si", 0.832, 0.9994, 0.5582], ["Si", 0.6664, 0.1675, 0.5576], ["Si", 0.8328, 0.5003, 0.5579], ["Si", 0.9993, 0.834, 0.5577], ["Si", 0.0004, 0.334, 0.5578], ["C", 0.1667, 0.5, 0.5435], ["C", 0.3333, 0.8333, 0.5435], ["C", 0.1667, 1.0, 0.5435], ["C", 0.3333, 0.3333, 0.5435], ["C", 0.5, 0.6667, 0.5435], ["C", 0.5, 0.1667, 0.5435], ["C", 0.6667, 0.5, 0.5435], ["C", 0.8333, 0.8333, 0.5435], ["C", 0.6667, 1.0, 0.5435], ["C", 0.8333, 0.3333, 0.5435], ["C", 0.0, 0.6667, 0.5435], ["C", 0.0, 0.1667, 0.5435], ["Si", 0.1667, 0.5, 0.501], ["Si", 0.3333, 0.8333, 0.501], ["Si", 0.1667, 1.0, 0.501], ["Si", 0.3333, 0.3333, 0.501], ["Si", 0.5, 0.6667, 0.501], ["Si", 0.5, 0.1667, 0.501], ["Si", 0.6667, 0.5, 0.501], ["Si", 0.8333, 0.8333, 0.501], ["Si", 0.6667, 1.0, 0.501], ["Si", 0.8333, 0.3333, 0.501], ["Si", 0.0, 0.6667, 0.501], ["Si", 0.0, 0.1667, 0.501], ["C", 0.1667, 0.6667, 0.4869], ["C", 0.3333, 0.0, 0.4869], ["C", 0.1667, 0.1667, 0.4869], ["C", 0.3333, 0.5, 0.4869], ["C", 0.5, 0.8333, 0.4869], ["C", 0.5, 0.3333, 0.4869], ["C", 0.6667, 0.6667, 0.4869], ["C", 0.8333, 0.0, 0.4869], ["C", 0.6667, 0.1667, 0.4869], ["C", 0.8333, 0.5, 0.4869], ["C", 0.0, 0.8333, 0.4869], ["C", 0.0, 0.3333, 0.4869], ["Si", 0.1667, 0.6667, 0.4446], ["Si", 0.3333, 0.0, 0.4446], ["Si", 0.1667, 0.1667, 0.4446], ["Si", 0.3333, 0.5, 0.4446], ["Si", 0.5, 0.8333, 0.4446], ["Si", 0.5, 0.3333, 0.4446], ["Si", 0.6667, 0.6667, 0.4446], ["Si", 0.8333, 0.0, 0.4446], ["Si", 0.6667, 0.1667, 0.4446], ["Si", 0.8333, 0.5, 0.4446], ["Si", 0.0, 0.8333, 0.4446], ["Si", 0.0, 0.3333, 0.4446], ["C", 1.0, 0.5, 0.4307], ["C", 0.1667, 0.8333, 0.4307], ["C", 0.0, 0.0, 0.4307], ["C", 0.1667, 0.3333, 0.4307], ["C", 0.3333, 0.6667, 0.4307], ["C", 0.3333, 0.1667, 0.4307], ["C", 0.5, 0.5, 0.4307], ["C", 0.6667, 0.8333, 0.4307], ["C", 0.5, 1.0, 0.4307], ["C", 0.6667, 0.3333, 0.4307], ["C", 0.8333, 0.6667, 0.4307], ["C", 0.8333, 0.1667, 0.4307], ["Si", 1.0, 0.5, 0.3882], ["Si", 0.1667, 0.8333, 0.3882], ["Si", 0.0, 0.0, 0.3882], ["Si", 0.1667, 0.3333, 0.3882], ["Si", 0.3333, 0.6667, 0.3882], ["Si", 0.3333, 0.1667, 0.3882], ["Si", 0.5, 0.5, 0.3882], ["Si", 0.6667, 0.8333, 0.3882], ["Si", 0.5, 1.0, 0.3882], ["Si", 0.6667, 0.3333, 0.3882], ["Si", 0.8333, 0.6667, 0.3882], ["Si", 0.8333, 0.1667, 0.3882], ["C", 0.1667, 0.6667, 0.3741], ["C", 0.3333, 0.0, 0.3741], ["C", 0.1667, 0.1667, 0.3741], ["C", 0.3333, 0.5, 0.3741], ["C", 0.5, 0.8333, 0.3741], ["C", 0.5, 0.3333, 0.3741], ["C", 0.6667, 0.6667, 0.3741], ["C", 0.8333, 0.0, 0.3741], ["C", 0.6667, 0.1667, 0.3741], ["C", 0.8333, 0.5, 0.3741], ["C", 0.0, 0.8333, 0.3741], ["C", 0.0, 0.3333, 0.3741], ["H", 0.1667, 0.6667, 0.3501], ["H", 0.3333, 0.0, 0.3501], ["H", 0.1667, 0.1667, 0.3501], ["H", 0.3333, 0.5, 0.3501], ["H", 0.5, 0.8333, 0.3501], ["H", 0.5, 0.3333, 0.3501], ["H", 0.6667, 0.6667, 0.3501], ["H", 0.8333, 0.0, 0.3501], ["H", 0.6667, 0.1667, 0.3501], ["H", 0.8333, 0.5, 0.3501], ["H", 0.0, 0.8333, 0.3501], ["H", 0.0, 0.3333, 0.3501], ["Si", 0.0072, 0.5066, 0.002], ["Si", 0.169, 0.837, 0.0015], ["Si", 0.995, 0.9948, 0.0003], ["Si", 0.1651, 0.3313, 0.0009], ["Si", 0.3335, 0.666, 0.0011], ["Si", 0.3307, 0.1678, 0.0005], ["Si", 0.4976, 0.5016, 0.0017], ["Si", 0.6707, 0.8328, 0.9991], ["Si", 0.4964, 0.9985, 0.999], ["Si", 0.6695, 0.3376, 0.9985], ["Si", 0.8313, 0.6604, 0.9996], ["Si", 0.8401, 0.1749, 0.9993], ["C", 0.1718, 0.6723, 0.0155], ["C", 0.3351, 0.0037, 0.0148], ["C", 0.1624, 0.163, 0.0143], ["C", 0.3306, 0.4985, 0.0154], ["C", 0.5029, 0.8341, 0.0129], ["C", 0.5009, 0.3343, 0.0134], ["C", 0.6681, 0.6666, 0.0142], ["C", 0.8328, 0.0028, 0.0136], ["C", 0.6668, 0.1677, 0.0116], ["C", 0.8348, 0.4989, 0.0145], ["C", 0.9971, 0.8296, 0.0138], ["C", 0.0028, 0.3371, 0.0151], ["Si", 0.1677, 0.6677, 0.0571], ["Si", 0.3339, 0.0009, 0.0566], ["Si", 0.1657, 0.1657, 0.0565], ["Si", 0.3325, 0.4997, 0.057], ["Si", 0.5009, 0.8337, 0.0559], ["Si", 0.5004, 0.3333, 0.0561], ["Si", 0.6672, 0.6669, 0.0564], ["Si", 0.833, 0.0007, 0.0561], ["Si", 0.6666, 0.1669, 0.0554], ["Si", 0.8332, 0.4997, 0.0565], ["Si", 0.9991, 0.8324, 0.0563], ["Si", 0.0004, 0.3338, 0.0568], ["C", 0.1667, 0.5, 0.0704], ["C", 0.3333, 0.8333, 0.0704], ["C", 0.1667, 1.0, 0.0704], ["C", 0.3333, 0.3333, 0.0704], ["C", 0.5, 0.6667, 0.0704], ["C", 0.5, 0.1667, 0.0704], ["C", 0.6667, 0.5, 0.0704], ["C", 0.8333, 0.8333, 0.0704], ["C", 0.6667, 1.0, 0.0704], ["C", 0.8333, 0.3333, 0.0704], ["C", 0.0, 0.6667, 0.0704], ["C", 0.0, 0.1667, 0.0704], ["Si", 0.1667, 0.5, 0.1128], ["Si", 0.3333, 0.8333, 0.1128], ["Si", 0.1667, 1.0, 0.1128], ["Si", 0.3333, 0.3333, 0.1128], ["Si", 0.5, 0.6667, 0.1128], ["Si", 0.5, 0.1667, 0.1128], ["Si", 0.6667, 0.5, 0.1128], ["Si", 0.8333, 0.8333, 0.1128], ["Si", 0.6667, 1.0, 0.1128], ["Si", 0.8333, 0.3333, 0.1128], ["Si", 0.0, 0.6667, 0.1128], ["Si", 0.0, 0.1667, 0.1128], ["C", 0.1667, 0.6667, 0.1269], ["C", 0.3333, 0.0, 0.1269], ["C", 0.1667, 0.1667, 0.1269], ["C", 0.3333, 0.5, 0.1269], ["C", 0.5, 0.8333, 0.1269], ["C", 0.5, 0.3333, 0.1269], ["C", 0.6667, 0.6667, 0.1269], ["C", 0.8333, 0.0, 0.1269], ["C", 0.6667, 0.1667, 0.1269], ["C", 0.8333, 0.5, 0.1269], ["C", 0.0, 0.8333, 0.1269], ["C", 0.0, 0.3333, 0.1269], ["Si", 0.1667, 0.6667, 0.1692], ["Si", 0.3333, 0.0, 0.1692], ["Si", 0.1667, 0.1667, 0.1692], ["Si", 0.3333, 0.5, 0.1692], ["Si", 0.5, 0.8333, 0.1692], ["Si", 0.5, 0.3333, 0.1692], ["Si", 0.6667, 0.6667, 0.1692], ["Si", 0.8333, 0.0, 0.1692], ["Si", 0.6667, 0.1667, 0.1692], ["Si", 0.8333, 0.5, 0.1692], ["Si", 0.0, 0.8333, 0.1692], ["Si", 0.0, 0.3333, 0.1692], ["C", 1.0, 0.5, 0.1832], ["C", 0.1667, 0.8333, 0.1832], ["C", 0.0, 0.0, 0.1832], ["C", 0.1667, 0.3333, 0.1832], ["C", 0.3333, 0.6667, 0.1832], ["C", 0.3333, 0.1667, 0.1832], ["C", 0.5, 0.5, 0.1832], ["C", 0.6667, 0.8333, 0.1832], ["C", 0.5, 1.0, 0.1832], ["C", 0.6667, 0.3333, 0.1832], ["C", 0.8333, 0.6667, 0.1832], ["C", 0.8333, 0.1667, 0.1832], ["Si", 1.0, 0.5, 0.2256], ["Si", 0.1667, 0.8333, 0.2256], ["Si", 0.0, 0.0, 0.2256], ["Si", 0.1667, 0.3333, 0.2256], ["Si", 0.3333, 0.6667, 0.2256], ["Si", 0.3333, 0.1667, 0.2256], ["Si", 0.5, 0.5, 0.2256], ["Si", 0.6667, 0.8333, 0.2256], ["Si", 0.5, 1.0, 0.2256], ["Si", 0.6667, 0.3333, 0.2256], ["Si", 0.8333, 0.6667, 0.2256], ["Si", 0.8333, 0.1667, 0.2256], ["C", 0.1667, 0.6667, 0.2397], ["C", 0.3333, 0.0, 0.2397], ["C", 0.1667, 0.1667, 0.2397], ["C", 0.3333, 0.5, 0.2397], ["C", 0.5, 0.8333, 0.2397], ["C", 0.5, 0.3333, 0.2397], ["C", 0.6667, 0.6667, 0.2397], ["C", 0.8333, 0.0, 0.2397], ["C", 0.6667, 0.1667, 0.2397], ["C", 0.8333, 0.5, 0.2397], ["C", 0.0, 0.8333, 0.2397], ["C", 0.0, 0.3333, 0.2397], ["H", 0.1667, 0.6667, 0.2637], ["H", 0.3333, 0.0, 0.2637], ["H", 0.1667, 0.1667, 0.2637], ["H", 0.3333, 0.5, 0.2637], ["H", 0.5, 0.8333, 0.2637], ["H", 0.5, 0.3333, 0.2637], ["H", 0.6667, 0.6667, 0.2637], ["H", 0.8333, 0.0, 0.2637], ["H", 0.6667, 0.1667, 0.2637], ["H", 0.8333, 0.5, 0.2637], ["H", 0.0, 0.8333, 0.2637], ["H", 0.0, 0.3333, 0.2637], ["O", 0.0288, 0.5321, 0.9665], ["Si", 0.0109, 0.0444, 0.6872], ["O", 0.6911, 0.8266, 0.9625], ["Si", 0.2776, 0.18, 0.9297], ["O", 0.2364, 0.77, 0.745], ["O", 0.4003, 0.0047, 0.8472], ["O", 0.0866, 0.6966, 0.6976], ["Nb", 0.4853, 0.3521, 0.8029], ["O", 0.775, 0.2837, 0.6987], ["O", 0.6651, 0.1375, 0.8683], ["O", 0.6656, 0.4559, 0.7057], ["O", 0.6351, 0.7814, 0.8073], ["O", 0.2317, 0.5596, 0.706], ["O", 0.5381, 0.3867, 0.851], ["Si", 0.2406, 0.7166, 0.7108], ["O", 0.6434, 0.6672, 0.8663], ["O", 0.5362, 0.8563, 0.8539], ["O", 0.8739, 0.2087, 0.9634], ["Si", 0.5127, 0.9825, 0.8683], ["O", 0.363, 0.3566, 0.6999], ["O", 0.4815, 0.5098, 0.9657], ["O", 0.5098, 0.6261, 0.7023], ["O", 0.376, 0.3456, 0.9187], ["Nb", 0.8535, 0.2478, 0.8535], ["O", 0.5451, 0.9771, 0.8028], ["O", 0.9087, 0.4089, 0.786], ["Nb", 0.3189, 0.9029, 0.9323], ["O", 0.2901, 0.0477, 0.9147], ["O", 0.8809, 0.4293, 0.8442], ["O", 0.8199, 0.6385, 0.9629], ["O", 0.9892, 0.0037, 0.6519], ["O", 0.1951, 0.4701, 0.7744], ["O", 0.4859, 0.6494, 0.7626], ["O", 0.8963, 0.5062, 0.9197], ["O", 0.2745, 0.9289, 0.7938], ["O", 0.8844, 0.9631, 0.8587], ["O", 0.1292, 0.4539, 0.9227], ["O", 0.4699, 0.9837, 0.9625], ["Nb", 0.9362, 0.9655, 0.7522], ["O", 0.176, 0.0928, 0.6971], ["O", 0.6824, 0.3599, 0.9618], ["O", 0.0114, 0.5282, 0.65], ["O", 0.6553, 0.4937, 0.9126], ["Nb", 0.99, 0.2171, 0.9286], ["O", 0.8562, 0.17, 0.8172], ["O", 0.6711, 0.0124, 0.6952], ["O", 0.9182, 0.699, 0.8441], ["O", 0.3151, 0.416, 0.8683], ["Si", 0.5232, 0.8296, 0.8181], ["Si", 0.6785, 0.7649, 0.7724], ["O", 0.8277, 0.1802, 0.6498], ["Si", 0.5384, 0.9055, 0.6737], ["Si", 0.8335, 0.8966, 0.9403], ["O", 0.3348, 0.1828, 0.65], ["Nb", 0.5151, 0.4793, 0.8825], ["O", 0.1673, 0.3274, 0.9642], ["O", 0.0312, 0.6936, 0.7867], ["O", 0.3291, 0.6493, 0.6489], ["O", 0.9515, 0.259, 0.8895], ["Si", 0.2647, 0.367, 0.8348], ["O", 0.1758, 0.715, 0.9181], ["O", 0.8604, 0.8345, 0.784], ["Nb", 0.8864, 0.5645, 0.8125], ["O", 0.1843, 0.3533, 0.6515], ["O", 0.3185, 0.1694, 0.9643], ["O", 0.2899, 0.2391, 0.8213], ["O", 0.6606, 0.3381, 0.6516], ["O", 0.109, 0.3539, 0.8289], ["O", 0.4577, 0.616, 0.9093], ["O", 0.3966, 0.8296, 0.6956], ["O", 0.1828, 0.8511, 0.9655], ["O", 0.7298, 0.9077, 0.7516], ["Nb", 0.0101, 0.3143, 0.7887], ["O", 0.701, 0.6448, 0.7512], ["O", 0.8572, 0.8039, 0.9143], ["O", 0.8779, 0.6751, 0.6528], ["O", 0.1611, 0.8247, 0.6483], ["O", 0.4987, 0.9964, 0.6497], ["Si", 0.0286, 0.6792, 0.6636], ["O", 0.4599, 0.3777, 0.7628], ["Si", 0.3546, 0.5838, 0.7863], ["Si", 0.7615, 0.5006, 0.9388], ["O", 0.1177, 0.1497, 0.9199], ["O", 0.5035, 0.19, 0.8013], ["O", 0.4788, 0.1912, 0.6967], ["O", 0.973, 0.9743, 0.9638], ["O", 0.697, 0.502, 0.8028], ["Si", 0.0598, 0.5565, 0.9308], ["O", 0.101, 0.9314, 0.7543], ["O", 0.9977, 0.1639, 0.7644], ["O", 0.8307, 0.0272, 0.9223], ["O", 0.4812, 0.5054, 0.6499], ["O", 0.3579, 0.7074, 0.8081], ["Si", 0.16, 0.8314, 0.7679], ["O", 0.4577, 0.9345, 0.902], ["O", 0.3927, 0.4923, 0.8119], ["O", 0.9171, 0.9138, 0.7103], ["Nb", 0.3331, 0.5094, 0.6763], ["Si", 0.4233, 0.0205, 0.8107], ["Si", 0.8129, 0.1625, 0.6856], ["O", 0.9607, 0.1646, 0.6961], ["Nb", 0.5513, 0.5148, 0.7272], ["O", 0.6204, 0.8366, 0.6527], ["Si", 0.6466, 0.3141, 0.6876], ["Nb", 0.343, 0.5128, 0.9387], ["O", 0.3326, 0.6562, 0.9642], ["Si", 0.3383, 0.2028, 0.6857], ["Nb", 0.8419, 0.7931, 0.8704]]}, "structure_after_r2scan": {"lattice_angstrom": [[9.228, 5.328, 0.0], [-9.228, 5.328, 0.0], [0.0, 0.0, 44.645]], "sites_fractional": [["Si", 0.0006, 0.5017, 0.6131], ["Si", 0.168, 0.8352, 0.6118], ["Si", 0.9968, 0.9999, 0.6146], ["Si", 0.1685, 0.3351, 0.6141], ["Si", 0.3307, 0.663, 0.6119], ["Si", 0.3326, 0.1695, 0.6135], ["Si", 0.498, 0.5007, 0.6136], ["Si", 0.6566, 0.8325, 0.6159], ["Si", 0.4982, 0.9987, 0.613], ["Si", 0.6645, 0.333, 0.6144], ["Si", 0.8393, 0.6681, 0.6158], ["Si", 0.831, 0.1675, 0.6135], ["C", 0.1665, 0.6669, 0.5985], ["C", 0.3338, 0.003, 0.5998], ["C", 0.1639, 0.1662, 0.6003], ["C", 0.3324, 0.4986, 0.5982], ["C", 0.496, 0.832, 0.5988], ["C", 0.5, 0.3347, 0.5999], ["C", 0.6696, 0.6697, 0.6026], ["C", 0.8287, 0.9982, 0.6011], ["C", 0.6648, 0.1672, 0.5998], ["C", 0.8316, 0.4994, 0.6002], ["C", 0.9995, 0.8355, 0.5998], ["C", 0.0002, 0.334, 0.6005], ["Si", 0.1668, 0.6665, 0.5569], ["Si", 0.3335, 0.0006, 0.5574], ["Si", 0.166, 0.1665, 0.5578], ["Si", 0.3329, 0.4993, 0.5569], ["Si", 0.4994, 0.833, 0.5572], ["Si", 0.5001, 0.3337, 0.5576], ["Si", 0.6679, 0.6677, 0.5586], ["Si", 0.8319, 0.9989, 0.5581], ["Si", 0.6662, 0.1669, 0.5576], ["Si", 0.8326, 0.4999, 0.5578], ["Si", 0.9993, 0.8336, 0.5576], ["Si", 0.0004, 0.3336, 0.5577], ["C", 0.1667, 0.5, 0.5435], ["C", 0.3333, 0.8333, 0.5435], ["C", 0.1667, 1.0, 0.5435], ["C", 0.3333, 0.3333, 0.5435], ["C", 0.5, 0.6667, 0.5435], ["C", 0.5, 0.1667, 0.5435], ["C", 0.6667, 0.5, 0.5435], ["C", 0.8333, 0.8333, 0.5435], ["C", 0.6667, 1.0, 0.5435], ["C", 0.8333, 0.3333, 0.5435], ["C", 0.0, 0.6667, 0.5435], ["C", 0.0, 0.1667, 0.5435], ["Si", 0.1667, 0.5, 0.501], ["Si", 0.3333, 0.8333, 0.501], ["Si", 0.1667, 1.0, 0.501], ["Si", 0.3333, 0.3333, 0.501], ["Si", 0.5, 0.6667, 0.501], ["Si", 0.5, 0.1667, 0.501], ["Si", 0.6667, 0.5, 0.501], ["Si", 0.8333, 0.8333, 0.501], ["Si", 0.6667, 1.0, 0.501], ["Si", 0.8333, 0.3333, 0.501], ["Si", 0.0, 0.6667, 0.501], ["Si", 0.0, 0.1667, 0.501], ["C", 0.1667, 0.6667, 0.4869], ["C", 0.3333, 0.0, 0.4869], ["C", 0.1667, 0.1667, 0.4869], ["C", 0.3333, 0.5, 0.4869], ["C", 0.5, 0.8333, 0.4869], ["C", 0.5, 0.3333, 0.4869], ["C", 0.6667, 0.6667, 0.4869], ["C", 0.8333, 0.0, 0.4869], ["C", 0.6667, 0.1667, 0.4869], ["C", 0.8333, 0.5, 0.4869], ["C", 0.0, 0.8333, 0.4869], ["C", 0.0, 0.3333, 0.4869], ["Si", 0.1667, 0.6667, 0.4446], ["Si", 0.3333, 0.0, 0.4446], ["Si", 0.1667, 0.1667, 0.4446], ["Si", 0.3333, 0.5, 0.4446], ["Si", 0.5, 0.8333, 0.4446], ["Si", 0.5, 0.3333, 0.4446], ["Si", 0.6667, 0.6667, 0.4446], ["Si", 0.8333, 0.0, 0.4446], ["Si", 0.6667, 0.1667, 0.4446], ["Si", 0.8333, 0.5, 0.4446], ["Si", 0.0, 0.8333, 0.4446], ["Si", 0.0, 0.3333, 0.4446], ["C", 1.0, 0.5, 0.4307], ["C", 0.1667, 0.8333, 0.4307], ["C", 0.0, 0.0, 0.4307], ["C", 0.1667, 0.3333, 0.4307], ["C", 0.3333, 0.6667, 0.4307], ["C", 0.3333, 0.1667, 0.4307], ["C", 0.5, 0.5, 0.4307], ["C", 0.6667, 0.8333, 0.4307], ["C", 0.5, 1.0, 0.4307], ["C", 0.6667, 0.3333, 0.4307], ["C", 0.8333, 0.6667, 0.4307], ["C", 0.8333, 0.1667, 0.4307], ["Si", 1.0, 0.5, 0.3882], ["Si", 0.1667, 0.8333, 0.3882], ["Si", 0.0, 0.0, 0.3882], ["Si", 0.1667, 0.3333, 0.3882], ["Si", 0.3333, 0.6667, 0.3882], ["Si", 0.3333, 0.1667, 0.3882], ["Si", 0.5, 0.5, 0.3882], ["Si", 0.6667, 0.8333, 0.3882], ["Si", 0.5, 1.0, 0.3882], ["Si", 0.6667, 0.3333, 0.3882], ["Si", 0.8333, 0.6667, 0.3882], ["Si", 0.8333, 0.1667, 0.3882], ["C", 0.1667, 0.6667, 0.3741], ["C", 0.3333, 0.0, 0.3741], ["C", 0.1667, 0.1667, 0.3741], ["C", 0.3333, 0.5, 0.3741], ["C", 0.5, 0.8333, 0.3741], ["C", 0.5, 0.3333, 0.3741], ["C", 0.6667, 0.6667, 0.3741], ["C", 0.8333, 0.0, 0.3741], ["C", 0.6667, 0.1667, 0.3741], ["C", 0.8333, 0.5, 0.3741], ["C", 0.0, 0.8333, 0.3741], ["C", 0.0, 0.3333, 0.3741], ["H", 0.1667, 0.6667, 0.3501], ["H", 0.3333, 0.0, 0.3501], ["H", 0.1667, 0.1667, 0.3501], ["H", 0.3333, 0.5, 0.3501], ["H", 0.5, 0.8333, 0.3501], ["H", 0.5, 0.3333, 0.3501], ["H", 0.6667, 0.6667, 0.3501], ["H", 0.8333, 0.0, 0.3501], ["H", 0.6667, 0.1667, 0.3501], ["H", 0.8333, 0.5, 0.3501], ["H", 0.0, 0.8333, 0.3501], ["H", 0.0, 0.3333, 0.3501], ["Si", 0.0066, 0.5044, 0.0019], ["Si", 0.1687, 0.8352, 0.0011], ["Si", 0.9947, 0.9932, 0.0002], ["Si", 0.1653, 0.3291, 0.0007], ["Si", 0.3335, 0.6647, 0.0006], ["Si", 0.3308, 0.1654, 0.0006], ["Si", 0.4983, 0.5001, 0.0013], ["Si", 0.6706, 0.8313, 0.999], ["Si", 0.4967, 0.9966, 0.999], ["Si", 0.6694, 0.3353, 0.9985], ["Si", 0.8312, 0.6582, 0.9995], ["Si", 0.84, 0.1725, 0.999], ["C", 0.1714, 0.6705, 0.0152], ["C", 0.335, 0.0018, 0.0147], ["C", 0.1626, 0.1614, 0.0141], ["C", 0.331, 0.4974, 0.0149], ["C", 0.5028, 0.8322, 0.0127], ["C", 0.5008, 0.3328, 0.0132], ["C", 0.6681, 0.6652, 0.014], ["C", 0.8326, 0.0011, 0.0136], ["C", 0.667, 0.1659, 0.0114], ["C", 0.8349, 0.4972, 0.0145], ["C", 0.9973, 0.8284, 0.0135], ["C", 0.0029, 0.3355, 0.0147], ["Si", 0.1679, 0.6675, 0.0569], ["Si", 0.3338, 0.0004, 0.0565], ["Si", 0.1654, 0.1653, 0.0564], ["Si", 0.3324, 0.4994, 0.0568], ["Si", 0.5007, 0.8332, 0.0558], ["Si", 0.5004, 0.3331, 0.0561], ["Si", 0.6672, 0.6666, 0.0563], ["Si", 0.8329, 0.0004, 0.0561], ["Si", 0.6666, 0.1665, 0.0554], ["Si", 0.8333, 0.4994, 0.0565], ["Si", 0.9991, 0.832, 0.0562], ["Si", 0.0005, 0.3335, 0.0566], ["C", 0.1667, 0.5, 0.0704], ["C", 0.3333, 0.8333, 0.0704], ["C", 0.1667, 1.0, 0.0704], ["C", 0.3333, 0.3333, 0.0704], ["C", 0.5, 0.6667, 0.0704], ["C", 0.5, 0.1667, 0.0704], ["C", 0.6667, 0.5, 0.0704], ["C", 0.8333, 0.8333, 0.0704], ["C", 0.6667, 1.0, 0.0704], ["C", 0.8333, 0.3333, 0.0704], ["C", 0.0, 0.6667, 0.0704], ["C", 0.0, 0.1667, 0.0704], ["Si", 0.1667, 0.5, 0.1128], ["Si", 0.3333, 0.8333, 0.1128], ["Si", 0.1667, 1.0, 0.1128], ["Si", 0.3333, 0.3333, 0.1128], ["Si", 0.5, 0.6667, 0.1128], ["Si", 0.5, 0.1667, 0.1128], ["Si", 0.6667, 0.5, 0.1128], ["Si", 0.8333, 0.8333, 0.1128], ["Si", 0.6667, 1.0, 0.1128], ["Si", 0.8333, 0.3333, 0.1128], ["Si", 0.0, 0.6667, 0.1128], ["Si", 0.0, 0.1667, 0.1128], ["C", 0.1667, 0.6667, 0.1269], ["C", 0.3333, 0.0, 0.1269], ["C", 0.1667, 0.1667, 0.1269], ["C", 0.3333, 0.5, 0.1269], ["C", 0.5, 0.8333, 0.1269], ["C", 0.5, 0.3333, 0.1269], ["C", 0.6667, 0.6667, 0.1269], ["C", 0.8333, 0.0, 0.1269], ["C", 0.6667, 0.1667, 0.1269], ["C", 0.8333, 0.5, 0.1269], ["C", 0.0, 0.8333, 0.1269], ["C", 0.0, 0.3333, 0.1269], ["Si", 0.1667, 0.6667, 0.1692], ["Si", 0.3333, 0.0, 0.1692], ["Si", 0.1667, 0.1667, 0.1692], ["Si", 0.3333, 0.5, 0.1692], ["Si", 0.5, 0.8333, 0.1692], ["Si", 0.5, 0.3333, 0.1692], ["Si", 0.6667, 0.6667, 0.1692], ["Si", 0.8333, 0.0, 0.1692], ["Si", 0.6667, 0.1667, 0.1692], ["Si", 0.8333, 0.5, 0.1692], ["Si", 0.0, 0.8333, 0.1692], ["Si", 0.0, 0.3333, 0.1692], ["C", 1.0, 0.5, 0.1832], ["C", 0.1667, 0.8333, 0.1832], ["C", 0.0, 0.0, 0.1832], ["C", 0.1667, 0.3333, 0.1832], ["C", 0.3333, 0.6667, 0.1832], ["C", 0.3333, 0.1667, 0.1832], ["C", 0.5, 0.5, 0.1832], ["C", 0.6667, 0.8333, 0.1832], ["C", 0.5, 1.0, 0.1832], ["C", 0.6667, 0.3333, 0.1832], ["C", 0.8333, 0.6667, 0.1832], ["C", 0.8333, 0.1667, 0.1832], ["Si", 1.0, 0.5, 0.2256], ["Si", 0.1667, 0.8333, 0.2256], ["Si", 0.0, 0.0, 0.2256], ["Si", 0.1667, 0.3333, 0.2256], ["Si", 0.3333, 0.6667, 0.2256], ["Si", 0.3333, 0.1667, 0.2256], ["Si", 0.5, 0.5, 0.2256], ["Si", 0.6667, 0.8333, 0.2256], ["Si", 0.5, 1.0, 0.2256], ["Si", 0.6667, 0.3333, 0.2256], ["Si", 0.8333, 0.6667, 0.2256], ["Si", 0.8333, 0.1667, 0.2256], ["C", 0.1667, 0.6667, 0.2397], ["C", 0.3333, 0.0, 0.2397], ["C", 0.1667, 0.1667, 0.2397], ["C", 0.3333, 0.5, 0.2397], ["C", 0.5, 0.8333, 0.2397], ["C", 0.5, 0.3333, 0.2397], ["C", 0.6667, 0.6667, 0.2397], ["C", 0.8333, 0.0, 0.2397], ["C", 0.6667, 0.1667, 0.2397], ["C", 0.8333, 0.5, 0.2397], ["C", 0.0, 0.8333, 0.2397], ["C", 0.0, 0.3333, 0.2397], ["H", 0.1667, 0.6667, 0.2637], ["H", 0.3333, 0.0, 0.2637], ["H", 0.1667, 0.1667, 0.2637], ["H", 0.3333, 0.5, 0.2637], ["H", 0.5, 0.8333, 0.2637], ["H", 0.5, 0.3333, 0.2637], ["H", 0.6667, 0.6667, 0.2637], ["H", 0.8333, 0.0, 0.2637], ["H", 0.6667, 0.1667, 0.2637], ["H", 0.8333, 0.5, 0.2637], ["H", 0.0, 0.8333, 0.2637], ["H", 0.0, 0.3333, 0.2637], ["O", 0.0281, 0.5273, 0.9662], ["Si", 0.0098, 0.0352, 0.6867], ["O", 0.6896, 0.8252, 0.9622], ["Si", 0.2802, 0.1713, 0.9298], ["O", 0.2351, 0.7525, 0.7452], ["O", 0.4028, 0.984, 0.8463], ["O", 0.0873, 0.6909, 0.6974], ["Nb", 0.4928, 0.3316, 0.8023], ["O", 0.7747, 0.2758, 0.6979], ["O", 0.6667, 0.1079, 0.8677], ["O", 0.6637, 0.4468, 0.7046], ["O", 0.6296, 0.7522, 0.8071], ["O", 0.2305, 0.55, 0.7053], ["O", 0.5418, 0.3701, 0.8515], ["Si", 0.2394, 0.7061, 0.7105], ["O", 0.6393, 0.6501, 0.8659], ["O", 0.5267, 0.8269, 0.8535], ["O", 0.8741, 0.2015, 0.9629], ["Si", 0.51, 0.9567, 0.8682], ["O", 0.3615, 0.3468, 0.6995], ["O", 0.485, 0.5085, 0.965], ["O", 0.5109, 0.6159, 0.7025], ["O", 0.3786, 0.3362, 0.9186], ["Nb", 0.8549, 0.2223, 0.8534], ["O", 0.541, 0.9471, 0.8017], ["O", 0.9143, 0.3921, 0.7857], ["Nb", 0.3211, 0.8945, 0.9327], ["O", 0.3002, 0.0435, 0.9145], ["O", 0.8808, 0.4032, 0.8438], ["O", 0.8192, 0.6343, 0.9627], ["O", 0.9893, 0.9986, 0.6514], ["O", 0.1948, 0.4408, 0.7731], ["O", 0.4837, 0.6221, 0.7618], ["O", 0.8949, 0.4999, 0.9195], ["O", 0.2799, 0.9198, 0.7924], ["O", 0.8786, 0.9381, 0.8574], ["O", 0.1252, 0.4451, 0.9223], ["O", 0.4721, 0.9804, 0.9623], ["Nb", 0.934, 0.9442, 0.7513], ["O", 0.1747, 0.082, 0.6967], ["O", 0.6822, 0.3545, 0.9617], ["O", 0.0114, 0.5255, 0.6496], ["O", 0.6568, 0.4883, 0.9125], ["Nb", 0.9937, 0.209, 0.929], ["O", 0.8545, 0.1479, 0.8164], ["O", 0.6696, 0.0047, 0.6948], ["O", 0.9153, 0.6756, 0.8454], ["O", 0.3133, 0.3912, 0.8671], ["Si", 0.517, 0.8003, 0.8178], ["Si", 0.6812, 0.7421, 0.7727], ["O", 0.8269, 0.1724, 0.6495], ["Si", 0.537, 0.8983, 0.6733], ["Si", 0.8318, 0.8922, 0.9403], ["O", 0.3333, 0.1781, 0.6496], ["Nb", 0.5121, 0.4612, 0.8824], ["O", 0.1692, 0.3229, 0.9637], ["O", 0.0366, 0.6776, 0.7883], ["O", 0.3301, 0.644, 0.6486], ["O", 0.9617, 0.2462, 0.8884], ["Si", 0.2656, 0.3363, 0.8338], ["O", 0.1741, 0.7078, 0.9178], ["O", 0.861, 0.8168, 0.7841], ["Nb", 0.8905, 0.5457, 0.8139], ["O", 0.1846, 0.3487, 0.651], ["O", 0.3182, 0.1634, 0.9644], ["O", 0.2963, 0.2119, 0.8207], ["O", 0.66, 0.3318, 0.651], ["O", 0.1096, 0.3209, 0.8272], ["O", 0.4455, 0.599, 0.9075], ["O", 0.3953, 0.8204, 0.6953], ["O", 0.1817, 0.8469, 0.9649], ["O", 0.7269, 0.8806, 0.7507], ["Nb", 0.0083, 0.2901, 0.7879], ["O", 0.7034, 0.6229, 0.7515], ["O", 0.8533, 0.7961, 0.9147], ["O", 0.878, 0.6718, 0.6525], ["O", 0.1603, 0.8205, 0.6482], ["O", 0.4976, 0.9902, 0.6495], ["Si", 0.028, 0.6754, 0.6636], ["O", 0.4653, 0.3551, 0.7626], ["Si", 0.3527, 0.5548, 0.7856], ["Si", 0.7615, 0.4955, 0.9392], ["O", 0.1203, 0.1398, 0.9199], ["O", 0.5158, 0.1716, 0.8008], ["O", 0.478, 0.1812, 0.6958], ["O", 0.9715, 0.9737, 0.9635], ["O", 0.703, 0.4834, 0.8028], ["Si", 0.0581, 0.5495, 0.9307], ["O", 0.0959, 0.9067, 0.7534], ["O", 0.9943, 0.1419, 0.7625], ["O", 0.8325, 0.0221, 0.9211], ["O", 0.4819, 0.5016, 0.6496], ["O", 0.3532, 0.6775, 0.8071], ["Si", 0.1601, 0.8133, 0.7685], ["O", 0.4536, 0.913, 0.9018], ["O", 0.3922, 0.4637, 0.8109], ["O", 0.9149, 0.9008, 0.7089], ["Nb", 0.3337, 0.5024, 0.6754], ["Si", 0.4283, 0.0017, 0.8101], ["Si", 0.812, 0.154, 0.6852], ["O", 0.9591, 0.1546, 0.6956], ["Nb", 0.5494, 0.5023, 0.727], ["O", 0.6198, 0.8313, 0.6521], ["Si", 0.6458, 0.3052, 0.6868], ["Nb", 0.3423, 0.5072, 0.939], ["O", 0.3335, 0.6552, 0.9633], ["Si", 0.337, 0.1934, 0.6854], ["Nb", 0.8371, 0.7718, 0.8711]]}, "definitions": "The barrier for holes is the channel's valence edge less the insulator's, and that for electrons is the insulator's conduction edge less the channel's. By our own rule, the glass's valence edge passes over one filled level for every 20 anions, which in oxides usually puts it 0.2 to 0.7 eV under the highest, and with nitrogen can put it further. Its conduction edge passes over up to as many empty levels that are spread over fewer than ten atoms.", "run_times": ["r²SCAN and HSE06 on the channel's crystal (8 atoms): 8 s on 16 vCPUs (Intel Xeon).", "melt, quench and vibrations of the glass with PET-MAD, 6 runs (112 atoms): 2,250 to 2,415 s each on 4 vCPUs (AMD EPYC).", "r²SCAN relaxation of the glass in the DFT code, 6 runs (112 atoms): 151 to 645 s each on 16 vCPUs (AMD EPYC, Intel Xeon).", "levels of the glass in the DFT code, once with HSE06 and twice with dielectric-dependent PBE0, 6 runs (112 atoms): 336 to 1,456 s each on 16 vCPUs (AMD EPYC, Intel Xeon).", "melt and quench of the insulator on the channel with PET-MAD, 10 runs (276 atoms): 1,371 to 2,962 s each on 16 vCPUs (AMD EPYC).", "r²SCAN relaxation of the stack in the DFT code, 10 runs (372 atoms): 212 to 426 s each on 16 vCPUs (Intel Xeon)."]}